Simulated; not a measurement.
{"material": "amorphous Ga₀.₇Al₀.₃O₁.₅ on 4H-SiC", "family": "amorphous insulators on GaN and silicon carbide", "design": {"channel": "4H-SiC", "host": "Ga", "guest": "Al", "share": 0.3, "nitrogen": 0}, "what": "one periodic stack of amorphous Ga₀.₇Al₀.₃O₁.₅ and 4H-SiC(0001), with two interfaces", "formula": "Al14Ga32C120H24O81Si120", "method": "Quenched from the melt with the learned potential PET-MAD, and partly relaxed in r²SCAN with the channel's inner planes held. The barriers use this stack's line-up, HSE06 edges for the channel, and dielectric-dependent PBE0 edges for the vibrating glass. The channel is two mirrored halves, whose backs are capped with hydrogen and face each other across a gap.", "check_against_measurements": {"summary": "Barriers for holes were compared with 18 photoemission values from three groups, mostly of simple oxides on GaN. A change of insulator within one group's values was 0.63 eV off, against 1.03 eV for predicting no change, but among the metal oxides alone it was hardly better than predicting no change. Barriers for electrons failed the same check (1.6 eV off, no better than no change), and oxynitrides, the interface's own dipole and the other properties are unchecked.", "properties": {"barrier for holes": {"bar": "missed, with an error in a change of 0.63 eV, where 0.5 was allowed and predicting no change gives 1.03", "least_change_taken_as_resolved": "0.65 eV"}}, "failed": {"barrier for electrons": "an error in a change of 1.63 eV, against a bar of 0.50 and 1.60 for predicting no change"}}, "known_limit": "Against 12 measured cases on GaN and SiC, ten of this method's conduction edges were within about 0.8 eV, as often high as low. MgO's was about 3 eV too low, and that of an oxide of Al and Ti 1.5 eV too high. So a change in the barrier for electrons between insulators was no better than predicting none.", "caveats": ["By our own rule, a cell is partly crystallised if its cations' strongest Bragg peak is over half a perfect crystal's. Glassy ones have 0.15 to 0.4 of it, and some lie between.", "The hybrid's gaps of these glasses can miss those of real films by about 2 eV either way. Silica's is 9.9 eV against a measured 8.9 (Afanas'ev and Stesmans, 2000), and MgO's barriers on GaN are 2.3 eV for holes and 0.1 for electrons, against a measured 1.2 and 2.8 (Supardan and colleagues, 2019)."], "quench_ps": 13.8, "partly_crystallised": false, "strongest_bragg_peak_of_the_cations": 0.268, "barriers_ev": {"electrons": -0.017, "holes": 2.257}, "r2scan_gap_at_one_k_point_ev": 2.632, "largest_force_left_ev_angstrom": 0.049, "structure_from_learned_potential": {"lattice_angstrom": [[9.228, 5.328, 0.0], [-9.228, 5.328, 0.0], [0.0, 0.0, 45.155]], "sites_fractional": [["Si", 0.9999, 0.5001, 0.6077], ["Si", 0.1639, 0.8337, 0.6061], ["Si", 0.0006, 0.0011, 0.6056], ["Si", 0.1622, 0.3318, 0.6078], ["Si", 0.3322, 0.6707, 0.6072], ["Si", 0.3284, 0.1689, 0.6066], ["Si", 0.5041, 0.5014, 0.6074], ["Si", 0.6654, 0.8367, 0.6067], ["Si", 0.4985, 0.0007, 0.6072], ["Si", 0.6613, 0.3283, 0.6074], ["Si", 0.8326, 0.6731, 0.6076], ["Si", 0.8314, 0.1672, 0.6062], ["C", 0.1645, 0.6665, 0.5929], ["C", 0.3318, 0.002, 0.5936], ["C", 0.1643, 0.1686, 0.5922], ["C", 0.3333, 0.5007, 0.5951], ["C", 0.4986, 0.8347, 0.5927], ["C", 0.4983, 0.3334, 0.5929], ["C", 0.6657, 0.6694, 0.5931], ["C", 0.833, 0.0011, 0.5929], ["C", 0.6651, 0.1661, 0.5925], ["C", 0.8308, 0.5009, 0.5953], ["C", 0.9988, 0.8342, 0.592], ["C", 0.9983, 0.3343, 0.593], ["Si", 0.1662, 0.6664, 0.5512], ["Si", 0.3332, 0.0005, 0.5514], ["Si", 0.1663, 0.1672, 0.5509], ["Si", 0.3334, 0.5, 0.552], ["Si", 0.4997, 0.8335, 0.5511], ["Si", 0.4997, 0.3333, 0.5512], ["Si", 0.6664, 0.667, 0.5513], ["Si", 0.8331, 0.0001, 0.5511], ["Si", 0.6663, 0.1666, 0.5511], ["Si", 0.8329, 0.5002, 0.5521], ["Si", 0.9996, 0.8332, 0.5508], ["Si", 0.9998, 0.3336, 0.5512], ["C", 0.1667, 0.5, 0.5373], ["C", 0.3333, 0.8333, 0.5373], ["C", 0.1667, 1.0, 0.5373], ["C", 0.3333, 0.3333, 0.5373], ["C", 0.5, 0.6667, 0.5373], ["C", 0.5, 0.1667, 0.5373], ["C", 0.6667, 0.5, 0.5373], ["C", 0.8333, 0.8333, 0.5373], ["C", 0.6667, 1.0, 0.5373], ["C", 0.8333, 0.3333, 0.5373], ["C", 0.0, 0.6667, 0.5373], ["C", 0.0, 0.1667, 0.5373], ["Si", 0.1667, 0.5, 0.4954], ["Si", 0.3333, 0.8333, 0.4954], ["Si", 0.1667, 1.0, 0.4954], ["Si", 0.3333, 0.3333, 0.4954], ["Si", 0.5, 0.6667, 0.4954], ["Si", 0.5, 0.1667, 0.4954], ["Si", 0.6667, 0.5, 0.4954], ["Si", 0.8333, 0.8333, 0.4954], ["Si", 0.6667, 1.0, 0.4954], ["Si", 0.8333, 0.3333, 0.4954], ["Si", 0.0, 0.6667, 0.4954], ["Si", 0.0, 0.1667, 0.4954], ["C", 0.1667, 0.6667, 0.4814], ["C", 0.3333, 0.0, 0.4814], ["C", 0.1667, 0.1667, 0.4814], ["C", 0.3333, 0.5, 0.4814], ["C", 0.5, 0.8333, 0.4814], ["C", 0.5, 0.3333, 0.4814], ["C", 0.6667, 0.6667, 0.4814], ["C", 0.8333, 0.0, 0.4814], ["C", 0.6667, 0.1667, 0.4814], ["C", 0.8333, 0.5, 0.4814], ["C", 0.0, 0.8333, 0.4814], ["C", 0.0, 0.3333, 0.4814], ["Si", 0.1667, 0.6667, 0.4396], ["Si", 0.3333, 0.0, 0.4396], ["Si", 0.1667, 0.1667, 0.4396], ["Si", 0.3333, 0.5, 0.4396], ["Si", 0.5, 0.8333, 0.4396], ["Si", 0.5, 0.3333, 0.4396], ["Si", 0.6667, 0.6667, 0.4396], ["Si", 0.8333, 0.0, 0.4396], ["Si", 0.6667, 0.1667, 0.4396], ["Si", 0.8333, 0.5, 0.4396], ["Si", 0.0, 0.8333, 0.4396], ["Si", 0.0, 0.3333, 0.4396], ["C", 1.0, 0.5, 0.4258], ["C", 0.1667, 0.8333, 0.4258], ["C", 0.0, 0.0, 0.4258], ["C", 0.1667, 0.3333, 0.4258], ["C", 0.3333, 0.6667, 0.4258], ["C", 0.3333, 0.1667, 0.4258], ["C", 0.5, 0.5, 0.4258], ["C", 0.6667, 0.8333, 0.4258], ["C", 0.5, 1.0, 0.4258], ["C", 0.6667, 0.3333, 0.4258], ["C", 0.8333, 0.6667, 0.4258], ["C", 0.8333, 0.1667, 0.4258], ["Si", 1.0, 0.5, 0.3839], ["Si", 0.1667, 0.8333, 0.3839], ["Si", 0.0, 0.0, 0.3839], ["Si", 0.1667, 0.3333, 0.3839], ["Si", 0.3333, 0.6667, 0.3839], ["Si", 0.3333, 0.1667, 0.3839], ["Si", 0.5, 0.5, 0.3839], ["Si", 0.6667, 0.8333, 0.3839], ["Si", 0.5, 1.0, 0.3839], ["Si", 0.6667, 0.3333, 0.3839], ["Si", 0.8333, 0.6667, 0.3839], ["Si", 0.8333, 0.1667, 0.3839], ["C", 0.1667, 0.6667, 0.3699], ["C", 0.3333, 0.0, 0.3699], ["C", 0.1667, 0.1667, 0.3699], ["C", 0.3333, 0.5, 0.3699], ["C", 0.5, 0.8333, 0.3699], ["C", 0.5, 0.3333, 0.3699], ["C", 0.6667, 0.6667, 0.3699], ["C", 0.8333, 0.0, 0.3699], ["C", 0.6667, 0.1667, 0.3699], ["C", 0.8333, 0.5, 0.3699], ["C", 0.0, 0.8333, 0.3699], ["C", 0.0, 0.3333, 0.3699], ["H", 0.1667, 0.6667, 0.3462], ["H", 0.3333, 0.0, 0.3462], ["H", 0.1667, 0.1667, 0.3462], ["H", 0.3333, 0.5, 0.3462], ["H", 0.5, 0.8333, 0.3462], ["H", 0.5, 0.3333, 0.3462], ["H", 0.6667, 0.6667, 0.3462], ["H", 0.8333, 0.0, 0.3462], ["H", 0.6667, 0.1667, 0.3462], ["H", 0.8333, 0.5, 0.3462], ["H", 0.0, 0.8333, 0.3462], ["H", 0.0, 0.3333, 0.3462], ["Si", 0.0026, 0.4995, 0.0003], ["Si", 0.1659, 0.8321, 0.0001], ["Si", 0.0031, 0.9994, 0.9993], ["Si", 0.1742, 0.3344, 0.0013], ["Si", 0.33, 0.6656, 0.0006], ["Si", 0.3361, 0.1682, 0.0023], ["Si", 0.5036, 0.507, 0.0007], ["Si", 0.6636, 0.8341, 0.9987], ["Si", 0.5005, 0.0022, 0.9997], ["Si", 0.6676, 0.3346, 0.9992], ["Si", 0.8336, 0.6659, 0.9993], ["Si", 0.8425, 0.1714, 0.9984], ["C", 0.1664, 0.6671, 0.0142], ["C", 0.3339, 0.9992, 0.0141], ["C", 0.1674, 0.1657, 0.0147], ["C", 0.3367, 0.5032, 0.0145], ["C", 0.4983, 0.834, 0.0135], ["C", 0.5033, 0.3383, 0.0142], ["C", 0.6697, 0.6714, 0.0139], ["C", 0.8342, 0.0002, 0.012], ["C", 0.671, 0.1684, 0.0124], ["C", 0.8351, 0.4996, 0.0135], ["C", 0.0004, 0.8329, 0.0135], ["C", 0.0053, 0.3349, 0.014], ["Si", 0.1665, 0.6668, 0.056], ["Si", 0.3334, 0.9994, 0.0559], ["Si", 0.1663, 0.1662, 0.0562], ["Si", 0.3341, 0.5007, 0.0562], ["Si", 0.4998, 0.8335, 0.0555], ["Si", 0.5011, 0.3348, 0.0559], ["Si", 0.6674, 0.6679, 0.0556], ["Si", 0.8332, 0.9998, 0.055], ["Si", 0.6678, 0.1672, 0.0551], ["Si", 0.8335, 0.4998, 0.0555], ["Si", 0.9998, 0.8332, 0.0555], ["Si", 0.0005, 0.3333, 0.0558], ["C", 0.1667, 0.5, 0.0696], ["C", 0.3333, 0.8333, 0.0696], ["C", 0.1667, 1.0, 0.0696], ["C", 0.3333, 0.3333, 0.0696], ["C", 0.5, 0.6667, 0.0696], ["C", 0.5, 0.1667, 0.0696], ["C", 0.6667, 0.5, 0.0696], ["C", 0.8333, 0.8333, 0.0696], ["C", 0.6667, 1.0, 0.0696], ["C", 0.8333, 0.3333, 0.0696], ["C", 0.0, 0.6667, 0.0696], ["C", 0.0, 0.1667, 0.0696], ["Si", 0.1667, 0.5, 0.1115], ["Si", 0.3333, 0.8333, 0.1115], ["Si", 0.1667, 1.0, 0.1115], ["Si", 0.3333, 0.3333, 0.1115], ["Si", 0.5, 0.6667, 0.1115], ["Si", 0.5, 0.1667, 0.1115], ["Si", 0.6667, 0.5, 0.1115], ["Si", 0.8333, 0.8333, 0.1115], ["Si", 0.6667, 1.0, 0.1115], ["Si", 0.8333, 0.3333, 0.1115], ["Si", 0.0, 0.6667, 0.1115], ["Si", 0.0, 0.1667, 0.1115], ["C", 0.1667, 0.6667, 0.1255], ["C", 0.3333, 0.0, 0.1255], ["C", 0.1667, 0.1667, 0.1255], ["C", 0.3333, 0.5, 0.1255], ["C", 0.5, 0.8333, 0.1255], ["C", 0.5, 0.3333, 0.1255], ["C", 0.6667, 0.6667, 0.1255], ["C", 0.8333, 0.0, 0.1255], ["C", 0.6667, 0.1667, 0.1255], ["C", 0.8333, 0.5, 0.1255], ["C", 0.0, 0.8333, 0.1255], ["C", 0.0, 0.3333, 0.1255], ["Si", 0.1667, 0.6667, 0.1673], ["Si", 0.3333, 0.0, 0.1673], ["Si", 0.1667, 0.1667, 0.1673], ["Si", 0.3333, 0.5, 0.1673], ["Si", 0.5, 0.8333, 0.1673], ["Si", 0.5, 0.3333, 0.1673], ["Si", 0.6667, 0.6667, 0.1673], ["Si", 0.8333, 0.0, 0.1673], ["Si", 0.6667, 0.1667, 0.1673], ["Si", 0.8333, 0.5, 0.1673], ["Si", 0.0, 0.8333, 0.1673], ["Si", 0.0, 0.3333, 0.1673], ["C", 1.0, 0.5, 0.1811], ["C", 0.1667, 0.8333, 0.1811], ["C", 0.0, 0.0, 0.1811], ["C", 0.1667, 0.3333, 0.1811], ["C", 0.3333, 0.6667, 0.1811], ["C", 0.3333, 0.1667, 0.1811], ["C", 0.5, 0.5, 0.1811], ["C", 0.6667, 0.8333, 0.1811], ["C", 0.5, 1.0, 0.1811], ["C", 0.6667, 0.3333, 0.1811], ["C", 0.8333, 0.6667, 0.1811], ["C", 0.8333, 0.1667, 0.1811], ["Si", 1.0, 0.5, 0.223], ["Si", 0.1667, 0.8333, 0.223], ["Si", 0.0, 0.0, 0.223], ["Si", 0.1667, 0.3333, 0.223], ["Si", 0.3333, 0.6667, 0.223], ["Si", 0.3333, 0.1667, 0.223], ["Si", 0.5, 0.5, 0.223], ["Si", 0.6667, 0.8333, 0.223], ["Si", 0.5, 1.0, 0.223], ["Si", 0.6667, 0.3333, 0.223], ["Si", 0.8333, 0.6667, 0.223], ["Si", 0.8333, 0.1667, 0.223], ["C", 0.1667, 0.6667, 0.237], ["C", 0.3333, 0.0, 0.237], ["C", 0.1667, 0.1667, 0.237], ["C", 0.3333, 0.5, 0.237], ["C", 0.5, 0.8333, 0.237], ["C", 0.5, 0.3333, 0.237], ["C", 0.6667, 0.6667, 0.237], ["C", 0.8333, 0.0, 0.237], ["C", 0.6667, 0.1667, 0.237], ["C", 0.8333, 0.5, 0.237], ["C", 0.0, 0.8333, 0.237], ["C", 0.0, 0.3333, 0.237], ["H", 0.1667, 0.6667, 0.2607], ["H", 0.3333, 0.0, 0.2607], ["H", 0.1667, 0.1667, 0.2607], ["H", 0.3333, 0.5, 0.2607], ["H", 0.5, 0.8333, 0.2607], ["H", 0.5, 0.3333, 0.2607], ["H", 0.6667, 0.6667, 0.2607], ["H", 0.8333, 0.0, 0.2607], ["H", 0.6667, 0.1667, 0.2607], ["H", 0.8333, 0.5, 0.2607], ["H", 0.0, 0.8333, 0.2607], ["H", 0.0, 0.3333, 0.2607], ["O", 0.216, 0.6382, 0.8015], ["O", 0.3287, 0.8026, 0.6909], ["O", 0.1437, 0.3177, 0.644], ["O", 0.3316, 0.693, 0.6432], ["Al", 0.0491, 0.754, 0.7663], ["O", 0.9359, 0.8704, 0.915], ["O", 0.5592, 0.9193, 0.8643], ["O", 0.505, 0.6754, 0.6841], ["Al", 0.8718, 0.6043, 0.7123], ["O", 0.5046, 0.9992, 0.6433], ["O", 0.3939, 0.314, 0.8641], ["O", 0.5754, 0.0996, 0.9111], ["O", 0.4132, 0.5732, 0.8468], ["O", 0.0114, 0.6999, 0.6867], ["Ga", 0.2477, 0.2188, 0.9358], ["Ga", 0.1458, 0.7665, 0.8687], ["Ga", 0.9366, 0.1791, 0.7647], ["Ga", 0.5692, 0.0724, 0.7629], ["Ga", 0.0329, 0.5347, 0.8141], ["Al", 0.0972, 0.8856, 0.9322], ["Ga", 0.3412, 0.5115, 0.6963], ["O", 0.7209, 0.4829, 0.8393], ["Al", 0.6267, 0.1522, 0.67], ["O", 0.9302, 0.0081, 0.7526], ["Ga", 0.9768, 0.3293, 0.6702], ["O", 0.3249, 0.5388, 0.736], ["O", 0.3193, 0.6529, 0.9636], ["O", 0.6993, 0.551, 0.9052], ["Ga", 0.3843, 0.1498, 0.8467], ["O", 0.3477, 0.463, 0.7954], ["Ga", 0.8063, 0.0077, 0.6723], ["O", 0.2789, 0.6906, 0.8725], ["O", 0.0762, 0.2001, 0.9185], ["Al", 0.0089, 0.8451, 0.6642], ["O", 0.1139, 0.4816, 0.9146], ["Ga", 0.1206, 0.5201, 0.7347], ["O", 0.8249, 0.2703, 0.8706], ["O", 0.1907, 0.3368, 0.9649], ["O", 0.8164, 0.0433, 0.8518], ["Ga", 0.4698, 0.9599, 0.8315], ["O", 0.7748, 0.1802, 0.755], ["O", 0.9818, 0.1656, 0.6879], ["Al", 0.7661, 0.3018, 0.7287], ["O", 0.5903, 0.2456, 0.7436], ["O", 0.0167, 0.9971, 0.9629], ["Al", 0.4745, 0.6631, 0.9425], ["O", 0.6367, 0.8299, 0.9622], ["O", 0.793, 0.2823, 0.6907], ["O", 0.2969, 0.944, 0.8499], ["O", 0.142, 0.4959, 0.6926], ["O", 0.8268, 0.1679, 0.6428], ["O", 0.2948, 0.1896, 0.8156], ["Ga", 0.2989, 0.0914, 0.7806], ["Ga", 0.0368, 0.3317, 0.9419], ["O", 0.6731, 0.7508, 0.8694], ["Ga", 0.505, 0.449, 0.8917], ["O", 0.9111, 0.4813, 0.7329], ["O", 0.1557, 0.8151, 0.9636], ["O", 0.5139, 0.5323, 0.9638], ["Al", 0.2835, 0.393, 0.7602], ["Ga", 0.9392, 0.222, 0.8371], ["O", 0.4541, 0.3182, 0.9233], ["O", 0.2491, 0.0491, 0.9193], ["O", 0.6362, 0.9949, 0.6863], ["O", 0.6567, 0.3371, 0.9628], ["Al", 0.4205, 0.1972, 0.7256], ["Ga", 0.1571, 0.6483, 0.9386], ["O", 0.8229, 0.6532, 0.9635], ["O", 0.4367, 0.561, 0.908], ["Ga", 0.4643, 0.7186, 0.8808], ["O", 0.4447, 0.0445, 0.7947], ["Ga", 0.8198, 0.7361, 0.8876], ["O", 0.8711, 0.1826, 0.9622], ["Al", 0.7491, 0.3362, 0.8437], ["Al", 0.5934, 0.9676, 0.9345], ["O", 0.9628, 0.7713, 0.8594], ["Ga", 0.3114, 0.3723, 0.8332], ["Ga", 0.1375, 0.4967, 0.8737], ["O", 0.8382, 0.7044, 0.6434], ["O", 0.6632, 0.8448, 0.6432], ["Ga", 0.4851, 0.3265, 0.665], ["O", 0.1128, 0.9976, 0.6923], ["O", 0.1125, 0.7503, 0.9107], ["O", 0.8812, 0.341, 0.8152], ["O", 0.4929, 0.1917, 0.6901], ["O", 0.5051, 0.8997, 0.7466], ["O", 0.0152, 0.4981, 0.6443], ["O", 0.5403, 0.8362, 0.813], ["Ga", 0.1534, 0.1712, 0.67], ["O", 0.1653, 0.708, 0.7463], ["O", 0.3328, 0.3315, 0.6904], ["Ga", 0.9163, 0.0228, 0.9294], ["O", 0.7573, 0.0184, 0.9139], ["O", 0.8299, 0.8525, 0.6885], ["O", 0.5327, 0.5005, 0.6438], ["O", 0.8043, 0.8129, 0.8138], ["O", 0.9533, 0.6405, 0.7966], ["O", 0.1299, 0.3493, 0.8496], ["Ga", 0.9641, 0.9262, 0.7204], ["Ga", 0.846, 0.6649, 0.8272], ["O", 0.1079, 0.9274, 0.7841], ["O", 0.3386, 0.1667, 0.9667], ["Ga", 0.3375, 0.8581, 0.7296], ["O", 0.0102, 0.9989, 0.642], ["O", 0.0938, 0.3514, 0.7555], ["O", 0.5703, 0.1722, 0.8443], ["O", 0.6359, 0.2994, 0.6434], ["O", 0.0182, 0.4951, 0.9639], ["O", 0.4717, 0.7985, 0.9195], ["Ga", 0.3831, 0.6447, 0.8113], ["Al", 0.6919, 0.8667, 0.839], ["O", 0.3159, 0.0185, 0.7404], ["Ga", 0.9543, 0.9583, 0.7925], ["Ga", 0.4529, 0.1391, 0.9332], ["Ga", 0.6643, 0.4978, 0.945], ["O", 0.6981, 0.5386, 0.6968], ["O", 0.319, 0.1852, 0.6427], ["Ga", 0.6727, 0.6654, 0.6725], ["Ga", 0.1596, 0.675, 0.6684], ["Al", 0.7041, 0.0867, 0.8816], ["O", 0.3283, 0.2549, 0.7525], ["Al", 0.4874, 0.8309, 0.6686], ["O", 0.4998, 0.0098, 0.9632], ["O", 0.1471, 0.8249, 0.6422], ["O", 0.9275, 0.752, 0.7389], ["O", 0.0249, 0.5645, 0.8546], ["O", 0.9801, 0.1391, 0.8023]]}, "structure_after_r2scan": {"lattice_angstrom": [[9.228, 5.328, 0.0], [-9.228, 5.328, 0.0], [0.0, 0.0, 45.155]], "sites_fractional": [["Si", 0.9998, 0.4989, 0.6076], ["Si", 0.1635, 0.8321, 0.606], ["Si", 0.0003, 0.9996, 0.6056], ["Si", 0.1614, 0.3303, 0.6077], ["Si", 0.3319, 0.6694, 0.607], ["Si", 0.3278, 0.1672, 0.6064], ["Si", 0.5037, 0.4996, 0.6075], ["Si", 0.6648, 0.8353, 0.6067], ["Si", 0.4982, 0.9992, 0.607], ["Si", 0.6609, 0.3269, 0.6073], ["Si", 0.8319, 0.6712, 0.6075], ["Si", 0.8307, 0.1658, 0.6061], ["C", 0.1644, 0.6655, 0.5928], ["C", 0.3314, 0.0005, 0.5936], ["C", 0.1637, 0.1672, 0.5922], ["C", 0.3329, 0.4994, 0.5953], ["C", 0.4984, 0.8334, 0.5927], ["C", 0.4979, 0.332, 0.5929], ["C", 0.6651, 0.668, 0.5932], ["C", 0.8327, 0.9999, 0.5931], ["C", 0.6647, 0.1649, 0.5925], ["C", 0.8305, 0.4996, 0.5954], ["C", 0.9984, 0.8328, 0.592], ["C", 0.9976, 0.333, 0.593], ["Si", 0.1661, 0.6662, 0.5512], ["Si", 0.3331, 0.0002, 0.5514], ["Si", 0.1661, 0.1669, 0.5509], ["Si", 0.3333, 0.4997, 0.552], ["Si", 0.4997, 0.8333, 0.5511], ["Si", 0.4996, 0.333, 0.5512], ["Si", 0.6662, 0.6668, 0.5513], ["Si", 0.8331, 0.9999, 0.5511], ["Si", 0.6662, 0.1663, 0.551], ["Si", 0.8328, 0.4999, 0.5521], ["Si", 0.9995, 0.833, 0.5508], ["Si", 0.9996, 0.3333, 0.5513], ["C", 0.1667, 0.5, 0.5373], ["C", 0.3333, 0.8333, 0.5373], ["C", 0.1667, 1.0, 0.5373], ["C", 0.3333, 0.3333, 0.5373], ["C", 0.5, 0.6667, 0.5373], ["C", 0.5, 0.1667, 0.5373], ["C", 0.6667, 0.5, 0.5373], ["C", 0.8333, 0.8333, 0.5373], ["C", 0.6667, 1.0, 0.5373], ["C", 0.8333, 0.3333, 0.5373], ["C", 0.0, 0.6667, 0.5373], ["C", 0.0, 0.1667, 0.5373], ["Si", 0.1667, 0.5, 0.4954], ["Si", 0.3333, 0.8333, 0.4954], ["Si", 0.1667, 1.0, 0.4954], ["Si", 0.3333, 0.3333, 0.4954], ["Si", 0.5, 0.6667, 0.4954], ["Si", 0.5, 0.1667, 0.4954], ["Si", 0.6667, 0.5, 0.4954], ["Si", 0.8333, 0.8333, 0.4954], ["Si", 0.6667, 1.0, 0.4954], ["Si", 0.8333, 0.3333, 0.4954], ["Si", 0.0, 0.6667, 0.4954], ["Si", 0.0, 0.1667, 0.4954], ["C", 0.1667, 0.6667, 0.4814], ["C", 0.3333, 0.0, 0.4814], ["C", 0.1667, 0.1667, 0.4814], ["C", 0.3333, 0.5, 0.4814], ["C", 0.5, 0.8333, 0.4814], ["C", 0.5, 0.3333, 0.4814], ["C", 0.6667, 0.6667, 0.4814], ["C", 0.8333, 0.0, 0.4814], ["C", 0.6667, 0.1667, 0.4814], ["C", 0.8333, 0.5, 0.4814], ["C", 0.0, 0.8333, 0.4814], ["C", 0.0, 0.3333, 0.4814], ["Si", 0.1667, 0.6667, 0.4396], ["Si", 0.3333, 0.0, 0.4396], ["Si", 0.1667, 0.1667, 0.4396], ["Si", 0.3333, 0.5, 0.4396], ["Si", 0.5, 0.8333, 0.4396], ["Si", 0.5, 0.3333, 0.4396], ["Si", 0.6667, 0.6667, 0.4396], ["Si", 0.8333, 0.0, 0.4396], ["Si", 0.6667, 0.1667, 0.4396], ["Si", 0.8333, 0.5, 0.4396], ["Si", 0.0, 0.8333, 0.4396], ["Si", 0.0, 0.3333, 0.4396], ["C", 1.0, 0.5, 0.4258], ["C", 0.1667, 0.8333, 0.4258], ["C", 0.0, 0.0, 0.4258], ["C", 0.1667, 0.3333, 0.4258], ["C", 0.3333, 0.6667, 0.4258], ["C", 0.3333, 0.1667, 0.4258], ["C", 0.5, 0.5, 0.4258], ["C", 0.6667, 0.8333, 0.4258], ["C", 0.5, 1.0, 0.4258], ["C", 0.6667, 0.3333, 0.4258], ["C", 0.8333, 0.6667, 0.4258], ["C", 0.8333, 0.1667, 0.4258], ["Si", 1.0, 0.5, 0.3839], ["Si", 0.1667, 0.8333, 0.3839], ["Si", 0.0, 0.0, 0.3839], ["Si", 0.1667, 0.3333, 0.3839], ["Si", 0.3333, 0.6667, 0.3839], ["Si", 0.3333, 0.1667, 0.3839], ["Si", 0.5, 0.5, 0.3839], ["Si", 0.6667, 0.8333, 0.3839], ["Si", 0.5, 1.0, 0.3839], ["Si", 0.6667, 0.3333, 0.3839], ["Si", 0.8333, 0.6667, 0.3839], ["Si", 0.8333, 0.1667, 0.3839], ["C", 0.1667, 0.6667, 0.3699], ["C", 0.3333, 0.0, 0.3699], ["C", 0.1667, 0.1667, 0.3699], ["C", 0.3333, 0.5, 0.3699], ["C", 0.5, 0.8333, 0.3699], ["C", 0.5, 0.3333, 0.3699], ["C", 0.6667, 0.6667, 0.3699], ["C", 0.8333, 0.0, 0.3699], ["C", 0.6667, 0.1667, 0.3699], ["C", 0.8333, 0.5, 0.3699], ["C", 0.0, 0.8333, 0.3699], ["C", 0.0, 0.3333, 0.3699], ["H", 0.1667, 0.6667, 0.3462], ["H", 0.3333, 0.0, 0.3462], ["H", 0.1667, 0.1667, 0.3462], ["H", 0.3333, 0.5, 0.3462], ["H", 0.5, 0.8333, 0.3462], ["H", 0.5, 0.3333, 0.3462], ["H", 0.6667, 0.6667, 0.3462], ["H", 0.8333, 0.0, 0.3462], ["H", 0.6667, 0.1667, 0.3462], ["H", 0.8333, 0.5, 0.3462], ["H", 0.0, 0.8333, 0.3462], ["H", 0.0, 0.3333, 0.3462], ["Si", 0.0022, 0.498, 0.0002], ["Si", 0.1656, 0.8307, 1.0], ["Si", 0.0024, 0.9981, 0.9994], ["Si", 0.1737, 0.333, 0.0012], ["Si", 0.3302, 0.6643, 0.0007], ["Si", 0.3354, 0.1666, 0.0022], ["Si", 0.5031, 0.5051, 0.0009], ["Si", 0.6637, 0.8329, 0.999], ["Si", 0.5004, 0.0007, 0.9998], ["Si", 0.6668, 0.3324, 0.9993], ["Si", 0.8328, 0.6642, 0.9992], ["Si", 0.842, 0.1703, 0.9985], ["C", 0.1663, 0.666, 0.0141], ["C", 0.3337, 0.998, 0.014], ["C", 0.1672, 0.1646, 0.0146], ["C", 0.3362, 0.5017, 0.0145], ["C", 0.4981, 0.8327, 0.0136], ["C", 0.5025, 0.3364, 0.0141], ["C", 0.6693, 0.6699, 0.014], ["C", 0.834, 0.9993, 0.0122], ["C", 0.6706, 0.167, 0.0125], ["C", 0.8347, 0.4981, 0.0133], ["C", 0.9999, 0.8314, 0.0134], ["C", 0.005, 0.3337, 0.014], ["Si", 0.1665, 0.6666, 0.0559], ["Si", 0.3332, 0.999, 0.0558], ["Si", 0.1662, 0.166, 0.056], ["Si", 0.334, 0.5004, 0.0561], ["Si", 0.4995, 0.8332, 0.0556], ["Si", 0.5008, 0.3345, 0.0558], ["Si", 0.6674, 0.6677, 0.0556], ["Si", 0.8332, 0.9996, 0.055], ["Si", 0.6678, 0.167, 0.0551], ["Si", 0.8335, 0.4995, 0.0554], ["Si", 0.9997, 0.8328, 0.0554], ["Si", 0.0005, 0.3331, 0.0557], ["C", 0.1667, 0.5, 0.0696], ["C", 0.3333, 0.8333, 0.0696], ["C", 0.1667, 1.0, 0.0696], ["C", 0.3333, 0.3333, 0.0696], ["C", 0.5, 0.6667, 0.0696], ["C", 0.5, 0.1667, 0.0696], ["C", 0.6667, 0.5, 0.0696], ["C", 0.8333, 0.8333, 0.0696], ["C", 0.6667, 1.0, 0.0696], ["C", 0.8333, 0.3333, 0.0696], ["C", 0.0, 0.6667, 0.0696], ["C", 0.0, 0.1667, 0.0696], ["Si", 0.1667, 0.5, 0.1115], ["Si", 0.3333, 0.8333, 0.1115], ["Si", 0.1667, 1.0, 0.1115], ["Si", 0.3333, 0.3333, 0.1115], ["Si", 0.5, 0.6667, 0.1115], ["Si", 0.5, 0.1667, 0.1115], ["Si", 0.6667, 0.5, 0.1115], ["Si", 0.8333, 0.8333, 0.1115], ["Si", 0.6667, 1.0, 0.1115], ["Si", 0.8333, 0.3333, 0.1115], ["Si", 0.0, 0.6667, 0.1115], ["Si", 0.0, 0.1667, 0.1115], ["C", 0.1667, 0.6667, 0.1255], ["C", 0.3333, 0.0, 0.1255], ["C", 0.1667, 0.1667, 0.1255], ["C", 0.3333, 0.5, 0.1255], ["C", 0.5, 0.8333, 0.1255], ["C", 0.5, 0.3333, 0.1255], ["C", 0.6667, 0.6667, 0.1255], ["C", 0.8333, 0.0, 0.1255], ["C", 0.6667, 0.1667, 0.1255], ["C", 0.8333, 0.5, 0.1255], ["C", 0.0, 0.8333, 0.1255], ["C", 0.0, 0.3333, 0.1255], ["Si", 0.1667, 0.6667, 0.1673], ["Si", 0.3333, 0.0, 0.1673], ["Si", 0.1667, 0.1667, 0.1673], ["Si", 0.3333, 0.5, 0.1673], ["Si", 0.5, 0.8333, 0.1673], ["Si", 0.5, 0.3333, 0.1673], ["Si", 0.6667, 0.6667, 0.1673], ["Si", 0.8333, 0.0, 0.1673], ["Si", 0.6667, 0.1667, 0.1673], ["Si", 0.8333, 0.5, 0.1673], ["Si", 0.0, 0.8333, 0.1673], ["Si", 0.0, 0.3333, 0.1673], ["C", 1.0, 0.5, 0.1811], ["C", 0.1667, 0.8333, 0.1811], ["C", 0.0, 0.0, 0.1811], ["C", 0.1667, 0.3333, 0.1811], ["C", 0.3333, 0.6667, 0.1811], ["C", 0.3333, 0.1667, 0.1811], ["C", 0.5, 0.5, 0.1811], ["C", 0.6667, 0.8333, 0.1811], ["C", 0.5, 1.0, 0.1811], ["C", 0.6667, 0.3333, 0.1811], ["C", 0.8333, 0.6667, 0.1811], ["C", 0.8333, 0.1667, 0.1811], ["Si", 1.0, 0.5, 0.223], ["Si", 0.1667, 0.8333, 0.223], ["Si", 0.0, 0.0, 0.223], ["Si", 0.1667, 0.3333, 0.223], ["Si", 0.3333, 0.6667, 0.223], ["Si", 0.3333, 0.1667, 0.223], ["Si", 0.5, 0.5, 0.223], ["Si", 0.6667, 0.8333, 0.223], ["Si", 0.5, 1.0, 0.223], ["Si", 0.6667, 0.3333, 0.223], ["Si", 0.8333, 0.6667, 0.223], ["Si", 0.8333, 0.1667, 0.223], ["C", 0.1667, 0.6667, 0.237], ["C", 0.3333, 0.0, 0.237], ["C", 0.1667, 0.1667, 0.237], ["C", 0.3333, 0.5, 0.237], ["C", 0.5, 0.8333, 0.237], ["C", 0.5, 0.3333, 0.237], ["C", 0.6667, 0.6667, 0.237], ["C", 0.8333, 0.0, 0.237], ["C", 0.6667, 0.1667, 0.237], ["C", 0.8333, 0.5, 0.237], ["C", 0.0, 0.8333, 0.237], ["C", 0.0, 0.3333, 0.237], ["H", 0.1667, 0.6667, 0.2607], ["H", 0.3333, 0.0, 0.2607], ["H", 0.1667, 0.1667, 0.2607], ["H", 0.3333, 0.5, 0.2607], ["H", 0.5, 0.8333, 0.2607], ["H", 0.5, 0.3333, 0.2607], ["H", 0.6667, 0.6667, 0.2607], ["H", 0.8333, 0.0, 0.2607], ["H", 0.6667, 0.1667, 0.2607], ["H", 0.8333, 0.5, 0.2607], ["H", 0.0, 0.8333, 0.2607], ["H", 0.0, 0.3333, 0.2607], ["O", 0.2201, 0.6275, 0.8019], ["O", 0.3295, 0.798, 0.6909], ["O", 0.1407, 0.3136, 0.644], ["O", 0.3321, 0.6917, 0.6431], ["Al", 0.0511, 0.7454, 0.7663], ["O", 0.9446, 0.8646, 0.9145], ["O", 0.5639, 0.9133, 0.8642], ["O", 0.5054, 0.6718, 0.684], ["Al", 0.8727, 0.5977, 0.7122], ["O", 0.5056, 0.9967, 0.6432], ["O", 0.3995, 0.3075, 0.8636], ["O", 0.5825, 0.095, 0.9114], ["O", 0.4185, 0.5642, 0.8466], ["O", 0.0112, 0.6958, 0.6866], ["Ga", 0.2509, 0.2134, 0.9355], ["Ga", 0.151, 0.757, 0.8685], ["Ga", 0.9402, 0.1714, 0.7647], ["Ga", 0.5739, 0.0652, 0.7628], ["Ga", 0.0366, 0.5255, 0.8141], ["Al", 0.1064, 0.8805, 0.9312], ["Ga", 0.3402, 0.5076, 0.6955], ["O", 0.7257, 0.475, 0.8396], ["Al", 0.6289, 0.1503, 0.6694], ["O", 0.9337, 0.0005, 0.7527], ["Ga", 0.9781, 0.3256, 0.6693], ["O", 0.3264, 0.5323, 0.7355], ["O", 0.3207, 0.6504, 0.9635], ["O", 0.7025, 0.5452, 0.9053], ["Ga", 0.387, 0.1413, 0.8468], ["O", 0.3521, 0.4547, 0.7948], ["Ga", 0.8053, 0.0034, 0.6724], ["O", 0.2844, 0.6821, 0.872], ["O", 0.0792, 0.1938, 0.9184], ["Al", 0.0084, 0.8411, 0.664], ["O", 0.1158, 0.4739, 0.9145], ["Ga", 0.1228, 0.5127, 0.7345], ["O", 0.8276, 0.261, 0.8705], ["O", 0.1895, 0.3335, 0.9648], ["O", 0.8211, 0.0349, 0.8519], ["Ga", 0.474, 0.9527, 0.8315], ["O", 0.7787, 0.1735, 0.755], ["O", 0.9812, 0.1616, 0.6877], ["Al", 0.7694, 0.2951, 0.7286], ["O", 0.5933, 0.2371, 0.7434], ["O", 0.0149, 0.9952, 0.963], ["Al", 0.4752, 0.6589, 0.9426], ["O", 0.6363, 0.8278, 0.9625], ["O", 0.7947, 0.2793, 0.6905], ["O", 0.3006, 0.9355, 0.8499], ["O", 0.1429, 0.4912, 0.6925], ["O", 0.8252, 0.166, 0.6428], ["O", 0.2968, 0.1796, 0.8155], ["Ga", 0.3022, 0.0823, 0.7805], ["Ga", 0.0357, 0.3242, 0.942], ["O", 0.6786, 0.7444, 0.8695], ["Ga", 0.5088, 0.4447, 0.8911], ["O", 0.913, 0.4752, 0.733], ["O", 0.1563, 0.8121, 0.9634], ["O", 0.5132, 0.5286, 0.9638], ["Al", 0.2872, 0.386, 0.7594], ["Ga", 0.943, 0.2135, 0.8373], ["O", 0.4579, 0.3145, 0.9229], ["O", 0.2561, 0.0453, 0.9188], ["O", 0.636, 0.9924, 0.6864], ["O", 0.6545, 0.3319, 0.9628], ["Al", 0.4235, 0.1883, 0.7257], ["Ga", 0.1587, 0.6406, 0.9389], ["O", 0.8197, 0.6493, 0.9634], ["O", 0.4417, 0.5572, 0.9079], ["Ga", 0.4699, 0.7142, 0.881], ["O", 0.448, 0.0348, 0.7946], ["Ga", 0.8252, 0.7281, 0.8876], ["O", 0.8684, 0.1805, 0.9621], ["Al", 0.7519, 0.3271, 0.8436], ["Al", 0.5985, 0.9621, 0.9354], ["O", 0.9674, 0.7612, 0.8594], ["Ga", 0.3159, 0.3644, 0.8327], ["Ga", 0.1431, 0.4882, 0.8738], ["O", 0.8378, 0.7026, 0.6435], ["O", 0.6617, 0.8434, 0.6434], ["Ga", 0.4823, 0.3207, 0.6647], ["O", 0.1122, 0.9923, 0.6922], ["O", 0.1203, 0.7442, 0.9103], ["O", 0.8844, 0.3319, 0.8153], ["O", 0.493, 0.1876, 0.69], ["O", 0.5094, 0.892, 0.7466], ["O", 0.0167, 0.4965, 0.6442], ["O", 0.5453, 0.8274, 0.8132], ["Ga", 0.1521, 0.1664, 0.6696], ["O", 0.1684, 0.7002, 0.7467], ["O", 0.3301, 0.3278, 0.6896], ["Ga", 0.9212, 0.0147, 0.929], ["O", 0.7612, 0.0097, 0.9141], ["O", 0.829, 0.848, 0.6887], ["O", 0.5333, 0.4973, 0.6439], ["O", 0.8092, 0.805, 0.814], ["O", 0.9574, 0.6316, 0.7967], ["O", 0.1343, 0.3406, 0.8495], ["Ga", 0.9643, 0.9176, 0.7203], ["Ga", 0.8501, 0.6565, 0.8271], ["O", 0.1112, 0.9188, 0.7841], ["O", 0.3384, 0.1635, 0.9665], ["Ga", 0.3409, 0.849, 0.7298], ["O", 0.0101, 0.9962, 0.6421], ["O", 0.0966, 0.3438, 0.7554], ["O", 0.5729, 0.1649, 0.844], ["O", 0.6348, 0.2962, 0.6433], ["O", 0.0183, 0.4919, 0.9637], ["O", 0.4758, 0.7951, 0.9193], ["Ga", 0.3886, 0.6361, 0.8111], ["Al", 0.6973, 0.8589, 0.839], ["O", 0.32, 0.0101, 0.7406], ["Ga", 0.9581, 0.9504, 0.7923], ["Ga", 0.4603, 0.1371, 0.9336], ["Ga", 0.6626, 0.493, 0.9452], ["O", 0.6991, 0.5358, 0.6973], ["O", 0.3177, 0.1819, 0.6426], ["Ga", 0.6723, 0.6601, 0.6725], ["Ga", 0.1604, 0.6728, 0.6679], ["Al", 0.7078, 0.0788, 0.8821], ["O", 0.3313, 0.2468, 0.7522], ["Al", 0.4886, 0.8285, 0.6681], ["O", 0.5017, 0.0066, 0.9632], ["O", 0.1462, 0.8216, 0.6422], ["O", 0.9296, 0.7445, 0.7391], ["O", 0.0304, 0.5552, 0.8546], ["O", 0.9824, 0.1307, 0.8023]]}, "definitions": "The barrier for holes is the channel's valence edge less the insulator's, and that for electrons is the insulator's conduction edge less the channel's. By our own rule, the glass's valence edge passes over one filled level for every 20 anions, which in oxides usually puts it 0.2 to 0.7 eV under the highest, and with nitrogen can put it further. Its conduction edge passes over up to as many empty levels that are spread over fewer than ten atoms.", "run_times": ["r²SCAN and HSE06 on the channel's crystal (8 atoms): 8 s on 16 vCPUs (Intel Xeon).", "melt, quench and vibrations of the glass with PET-MAD, 6 runs (125 atoms): 1,262 to 3,240 s each on 4 vCPUs (AMD EPYC, Intel Xeon).", "r²SCAN relaxation of the glass in the DFT code, 6 runs (125 atoms): 113 to 561 s each on 16 vCPUs (AMD EPYC, Intel Xeon).", "levels of the glass in the DFT code, once with HSE06 and twice with dielectric-dependent PBE0, 6 runs (125 atoms): 274 to 1,217 s each on 16 vCPUs (AMD EPYC, Intel Xeon).", "melt and quench of the insulator on the channel with PET-MAD, 10 runs (295 atoms): 711 to 2,406 s each on 16 vCPUs (AMD EPYC, Intel Xeon).", "r²SCAN relaxation of the stack in the DFT code, 10 runs (391 atoms): 195 to 609 s each on 16 vCPUs (AMD EPYC, Intel Xeon)."]}